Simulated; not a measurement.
{"formula": "NiCoRhO4", "space_group": "P4_122", "property": "Bader charges", "method": {"name": "r²SCAN+U (U = 2.4 eV on Ni and 2.3 eV on Co), with Bader's analysis of the density", "program": "our DFT code", "known_error": "In our tests on over 100 crystals, our DFT code's and VASP's mean charges of an element differed by 0.01 e in the median, and by about 0.3 e at most, in perchlorates, where our DFT code's match a calculation with all the electrons."}, "notes": ["Sites are numbered by element in the order of the structure's list, and are given only where an element's atoms differ by 0.05 e or more.", "A Bader charge is not an oxidation state: in a salt it's usually smaller, and in an alloy it also counts how the atoms share the space.", "Our own script averages the atoms' charges, and gives any maximum of the density on a bond between two like atoms of a non-metal or metalloid to those atoms.", "Electrons between the atoms, as in an electride, count as an atom's unless the density has a maximum there.", "The remaining notes are on the crystal's structure and ground state.", "r²SCAN+U can choose the wrong magnetic order, or give one to a crystal that really has none."], "caution": "The crystal's structure or ground state is in some doubt; see the notes after the results.", "values": {"mean_charges_e": {"Ni": 1.35, "Co": 1.42, "Rh": 1.55, "O": -1.08}, "charges_of_unlike_sites_e": {"O1": -1.1, "O2": -1.05}, "mean_basin_volumes_Å3": {"Ni": 8.3, "Co": 11.0, "Rh": 10.9, "O": 11.0}}, "structure": {"cell": {"a": 5.929, "c": 8.461}, "sites": [["Ni", "4a", 0, 0.2441, 0], ["Co", "4c", 0.2502, 0.2502, 0.375], ["Rh", "4b", 0.5, 0.2436, 0], ["O", "8d", 0.015, 0.2554, 0.7603], ["O", "8d", 0.2549, 0.4802, 0.9887]], "relaxed_in": "r²SCAN+U (U = 2.4 eV on Ni and 2.3 eV on Co)", "starting_structure": "a calculated one from the Open Quantum Materials Database"}, "ground_state": {"method": "r²SCAN+U", "program": "our DFT code", "energy_above_hull_meV_per_atom": 25, "magnetic_order": "ferrimagnetic", "kind_of_order_is_decided_in_this_method": false}, "notes_on_the_results": {"notes": ["The remaining notes are on the crystal's structure and ground state.", "The magnetic order is undecided, since the lowest states are too close to rank with confidence.", "The ground state's Fermi level lies about 0.4 eV below a gap of about 1.6 eV, with 4 holes between them for every 28 atoms.", "The crystal comes out as a metal with its U, which suits insulators: a U favours moments, and an order of charges or orbitals that would open a gap can be missed.", "The ground state leaves out spin–orbit coupling, which is strong on Rh, and can change or remove the moments, and with them the order and any gap."]}, "run_times": {"this_property": ["Our DFT code, r²SCAN+U single point with Bader charges (28 atoms, 294 k-points, spin-polarised): 2.7 min on 16 vCPUs (Intel Xeon)."]}}